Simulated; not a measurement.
{"formula": "V5W3O20", "space_group": "P-1", "property": "magnetic ground state among collinear orders", "method": {"name": "r²SCAN+U (U = 1 eV on V and 3 eV on W)", "program": "dft", "known_error": "On oxides and halides with a U in our tests, it told rightly whether a magnet has a net moment or is an antiferromagnet in 158 of 184, missed measured ordered moments by 0.3 μB on average, and gave an order to 10 of 11 that really have none. Its competing phases and elements may have used any of our builds. Put on one zero, their energies agreed within 0.13 meV per atom in nine of ten, but about one magnetic run in fifty ended in another state."}, "notes": ["The moments are spins alone, and a site's is that within a sphere whose radius is about 0.4 of its atom's shortest bond.", "A label such as V1 counts that element's sites, in the structure's order.", "The values with spin–orbit coupling rest on a further run, with no atom moved and the spins started along c. All the others leave it out.", "A U can give moments to a compound with one d electron that really has none, as it does the metal SrVO₃, and VO₂, whose ions really pair."], "caution": "Some of these results are doubtful; see the notes after them.", "values": {"magnetic_order": "ferromagnetic", "kind_of_order_is_decided_in_this_method": false, "net_moment_μB_per_formula_unit": 3.0, "magnetisation_T": 0.099, "site_moments_μB": {"V1": 0.69, "V2": 0.67, "V3": 0.67, "V4": 0.04, "V5": 0.12, "W3": 0.03, "O6": -0.12, "O7": -0.11, "O8": -0.12, "O10": -0.04, "O12": -0.05}, "with_spin_orbit": {"sizes_of_spin_moments_μB": {"V": {"from": 0.04, "to": 0.69}}, "net_spin_moment_μB_per_formula_unit": 3.0}, "without_it_on_the_same_k_points": {"sizes_of_spin_moments_μB": {"V": {"from": 0.04, "to": 0.69}}, "net_spin_moment_μB_per_formula_unit": 3.0}, "list_of_orders": [{"order": "parallel spins", "energy_meV_per_magnetic_atom": 0}, {"order": "spins opposed in none of the V2–V3 pairs at 3.08 Å, none of the V1–V3 pairs at 3.90 Å, all at 3.98 Å and none of the V2–V2 pairs at 6.15 Å", "energy_meV_per_magnetic_atom": 0.1}, {"order": "spins opposed in none of the V2–V3 pairs at 3.08 Å, all of the V1–V3 pairs at 3.90 Å, none at 3.98 Å and all of the V2–V2 pairs at 6.15 Å", "energy_meV_per_magnetic_atom": 0.2}, {"order": "spins opposed in all of the V2–V3 pairs at 3.08 Å, none of the V1–V3 pairs at 3.90 Å, none at 3.98 Å and all of the V2–V2 pairs at 6.15 Å", "energy_meV_per_magnetic_atom": 1.4}]}, "structure": {"cell": {"a": 7.424, "b": 7.872, "c": 12.699, "alpha": 90.66, "beta": 107.17, "gamma": 90.1}, "sites": [["V", "2i", 0.1715, 0.2026, 0.3428], ["V", "2i", 0.1717, 0.1973, 0.8451], ["V", "2i", 0.1741, 0.7077, 0.3483], ["V", "2i", 0.1787, 0.7047, 0.8389], ["V", "2i", 0.3216, 0.7917, 0.6405], ["W", "2i", 0.3173, 0.787, 0.1406], ["W", "2i", 0.3216, 0.2839, 0.6432], ["W", "2i", 0.3201, 0.2884, 0.145], ["O", "2i", 0.0885, 0.2547, 0.1811], ["O", "2i", 0.097, 0.7489, 0.1829], ["O", "2i", 0.0986, 0.2448, 0.6842], ["O", "2i", 0.1027, 0.7476, 0.687], ["O", "2i", 0.1764, 0.5032, 0.8454], ["O", "2i", 0.1717, 0.9993, 0.3469], ["O", "2i", 0.1747, 0.9951, 0.8531], ["O", "2i", 0.1773, 0.5042, 0.3522], ["O", "2i", 0.2377, 0.7478, 0.9952], ["O", "2i", 0.2402, 0.2576, -0.0006], ["O", "2i", 0.2502, 0.2501, 0.4994], ["O", "2i", 0.2533, 0.7577, 0.505], ["O", "2i", 0.3175, 0.0092, 0.143], ["O", "2i", 0.3252, -0.0008, 0.6532], ["O", "2i", 0.3243, 0.5104, 0.1501], ["O", "2i", 0.3279, 0.5033, 0.6517], ["O", "2i", 0.413, 0.757, 0.3154], ["O", "2i", 0.4161, 0.7466, 0.8331], ["O", "2i", 0.4188, 0.247, 0.8229], ["O", "2i", 0.4151, 0.2466, 0.3113]], "relaxed_in": "r²SCAN+U (U = 1 eV on V and 3 eV on W)", "starting_structure": "a calculated one from the Materials Project"}, "ground_state": {"method": "r²SCAN+U", "program": "dft", "energy_above_hull_meV_per_atom": 25}, "notes_on_the_results": {"notes": ["By their coarse meshes of k-points, the list's energies can be several meV off.", "The magnetic order is undecided, since the lowest states are too close to rank with confidence. One of them has opposed spins and no net moment, and the values are for another.", "This is the lowest state found from 43 collinear starts. The list's distances and energies, per magnetic atom, are from rougher runs with fewer k-points, on the structure relaxed from parallel spins. The gap depends on the order: in r²SCAN+U and on the same k-points, another state, with opposed spins and no net moment, has a gap that is 0.10 eV wider. The list leaves out further states, from +0.2 up. The atoms that count as magnetic here are 3/5 of the V.", "The electrons with a U may settle in several states, and this is the lowest that a search found in this cell."]}}